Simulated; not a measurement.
{"formula": "BaSrMnSe3", "space_group": "Cmcm", "property": "relaxed structure and formation energy", "method": {"name": "r²SCAN+rVV10", "program": "dft"}, "notes": ["A learned potential took the relaxation's first steps, and DFT finished it. No distortion of lower symmetry was looked for, except any that an order of spins or orbitals brings, so the crystal may be unstable against one.", "The hull is built from a list of measured and predicted phases of these elements, in the same method. Most of those were relaxed by a learned potential and then loosely by DFT, which in a few left the potential's cell as it was.", "In our tests the cohesive energies of 22 transition metals missed by 0.4 eV per atom on average, and a compound carries its elements' errors in proportion.", "A label such as Se1 counts that element's sites, in the structure's order.", "Its gap is called direct or indirect in the zone of the magnetic cell, which is twice as large as the crystal's primitive cell and folds its bands.", "Without a U, the gap in r²SCAN+rVV10 of a compound with moments on an open d shell can be several times too narrow.", "r²SCAN+rVV10 can choose the wrong magnetic order, or give one to a crystal that really has none."], "caution": "Some of these results are doubtful; see the notes after them.", "values": {"formation_energy_eV_per_atom": -1.881, "energy_above_hull_meV_per_atom": 41, "cohesive_energy_eV_per_atom": 4.5, "band_gap_eV": 1.92, "gap_is_direct": true, "least_direct_gap_eV": 1.92, "density_g_per_cm3": 4.83, "volume_Å3_per_atom": 29.63, "magnetic_order": "antiferromagnetic", "kind_of_order_is_decided_in_this_method": true, "net_moment_μB_per_formula_unit": 0.0, "dimensions_of_bonding": 3, "is_polar": false, "nearest_neighbours_Å": {"Mn–Se": 2.49, "Sr–Se": 3.06, "Ba–Se": 3.33}, "neighbours": {"Ba": "8 Se (4 at 3.33, 2 at 3.34 and 2 at 4.11 Å) and 3 Mn (2 at 3.77 and 1 at 3.97 Å) [1 more Se at 4.52 Å]", "Sr": "6 Se (2 at 3.06 and 4 at 3.09 Å) [SrSe₆ octahedron, angles 85 to 95°]", "Mn": "4 Se (2 at 2.49 and 2 at 2.61 Å) [MnSe₄ tetrahedron, angles 105 to 113°]", "Se1": "2 Mn at 2.61 Å (113° apart), 2 Sr at 3.06 Å and 2 Ba at 3.34 Å", "Se2": "1 Mn at 2.49 Å, 2 Sr at 3.09 Å and 3 Ba (2 at 3.33 and 1 at 4.11 Å)"}, "shortest_distances_of_other_pairs_Å": {"Sr–Mn": 3.65}, "lowest_mixture_of_other_formulas": [{"formula": "Ba2MnSe3", "space_group": "Pnma", "share_of_atoms": 0.5, "formation_energy_eV_per_atom": -1.942, "structure_is_from": "the Materials Project"}, {"formula": "SrSe", "space_group": "Fm-3m", "share_of_atoms": 0.333, "formation_energy_eV_per_atom": -2.388, "structure_is_from": "the Materials Project"}, {"formula": "MnSe", "space_group": "P6_3/mmc", "share_of_atoms": 0.167, "formation_energy_eV_per_atom": -0.93, "structure_is_from": "the Materials Project"}], "energy_above_that_mixture_meV_per_atom": 41}, "structure": {"cell": {"a": 4.349, "b": 14.098, "c": 11.598}, "sites": [["Ba", "4c", 0, 0.2516, 0.25], ["Sr", "4a", 0, 0, 0], ["Mn", "4c", 0, 0.5329, 0.25], ["Se", "4c", 0, 0.931, 0.25], ["Se", "8f", 0, 0.3592, 0.5796]], "relaxed_in": "r²SCAN+rVV10", "before_relaxation": {"source": "a calculated one from the Open Quantum Materials Database", "space_group": "Cmcm", "cell": {"a": 4.379, "b": 14.269, "c": 11.798}, "sites": [["Ba", "4c", 0, 0.2511, 0.25], ["Sr", "4a", 0, 0, 0], ["Mn", "4c", 0, 0.5338, 0.25], ["Se", "4c", 0, 0.9316, 0.25], ["Se", "8f", 0, 0.3604, 0.5826]]}}, "notes_on_the_results": {"notes": ["In a separate calculation of its elastic constants at 0 K, a strain lowered the structure's energy, so it came out mechanically unstable. These values are for it undistorted.", "Through its 8 Se, Ba shares faces with 2 Ba, edges with 4 Ba, 6 Sr and 3 Mn, and corners with 4 Sr and 4 Mn. Through its 6 Se, Sr shares edges with 6 Ba, 2 Sr and 4 Mn, and corners with 4 Ba and 2 Sr (Sr–Se–Sr 143°). Through its 4 Se, Mn shares edges with 3 Ba and 4 Sr, and corners with 4 Ba and 2 Mn (Mn–Se–Mn 113°).", "The formation energy is relative to bcc Ba, fcc Sr (ferromagnetic in r²SCAN+rVV10, unlike the real metal; the moments lower that metal by about 8 meV per Sr atom), antiferromagnetic δ-Mn (lower in r²SCAN+rVV10 than its usual form) and trigonal Se.", "Another structure of this formula, one from OQMD in space group Pnma, lies 29 meV per atom below the crystal. That structure has a formation energy of −1.910 eV per atom and 28.6 Å³ per atom, and is listed with 24 atoms in its primitive cell. On its own mesh of k-points, that structure's gap is 1.9 eV in r²SCAN+rVV10 (a full calculation may find another magnetic order, and a gap that differs by about 1 eV)."], "on_the_method": {"known_error": "On compounds with a large volume per atom in our tests, it missed measured formation enthalpies by 0.06 eV per atom and volumes by 1.7% on average. Its competing phases and elements may have used any of our builds. Put on one zero, their energies agreed within 0.13 meV per atom in nine of ten, but about one magnetic run in fifty ended in another state."}}, "run_times": {"relaxation_and_ground_state": ["The learned potential PET-OMat, first guess at the structure, which DFT may not use (12 atoms): 10 s on 4 vCPUs (Intel Xeon).", "r²SCAN+rVV10 single point, 7 runs (spin-polarised): from 14 s (12 atoms, 24 k-points, light settings) to 31 s (24 atoms, 12 k-points, light settings) on 4 vCPUs (Intel Xeon), summing to 2.2 min.", "r²SCAN+rVV10 single point, 7 runs (spin-polarised): from 5 s (24 atoms, 12 k-points, light settings) to 33 s (24 atoms, 60 k-points) on 16 vCPUs, summing to 87 s.", "r²SCAN+rVV10 relaxation, 2 runs (spin-polarised): 19 s (12 atoms, 24 k-points, 6 steps) and 31 s (24 atoms, 12 k-points, 5 steps) on 16 vCPUs (Intel Xeon).", "r²SCAN+rVV10 single point with band energies, 3 runs (24 atoms, 60 k-points, spin-polarised): from 74 s (bands at 48 k-points) to 1.7 min (bands at 70 k-points) on 16 vCPUs (Intel Xeon), summing to 4.6 min.", "Together these used 2.0 vCPU-hours."]}}